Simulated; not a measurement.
{"formula": "Sr5Ge7", "space_group": "P-62m", "property": "optical response and colour of a metal", "method": {"name": "r²SCAN", "program": "dft", "known_error": "In our tests on 21 metals, its reflectance near 633 nm missed the measured one by 4 percentage points in the median, but by 19 to 28 in copper, TiN and AuAl₂, and in an earlier test by 38 in VN."}, "notes": ["The spectrum is that of independent particles, without local fields or spin–orbit coupling. The free electrons' damping isn't calculated, but taken as 0.1 eV. The transitions between bands are smeared by 0.1 eV, and their lifetimes, which would smooth peaks and dips, are left out.", "A reflectance is a flat surface's at normal incidence, and the colour is that of its mirror reflection in daylight. They and ε are means over polarisations. The film is free-standing and has that mean ε, and the sunlight is AM1.5G. The sphere is far smaller than the wavelength, and a value for a range is a mean over photon energy. The dip is the lowest clear local minimum from 390 to 750 nm, and its place is only rough.", "The lowest plasmon is taken as the first energy at which ε₁ rises through zero with an ε₂ under 2, or under 5 if that zero is sharp. The strongest peak of energy loss can lie far higher. Over 8 eV ε₁ often grazes zero, so the plasmon can be many eV wide, and another zero could have counted. Its energy hasn't been tested against measurement."], "structure": {"cell": {"a": 9.447, "c": 4.257}, "sites": [["Sr", "2c", "1/3", "2/3", 0], ["Sr", "3g", 0.2496, 0, 0.5], ["Ge", "1a", 0, 0, 0], ["Ge", "3f", 0.7259, 0, 0], ["Ge", "3g", 0.5756, 0, 0.5]], "relaxed_in": "r²SCAN", "starting_structure": "a calculated one, made by putting other elements into a structure from the Materials Project or the Crystallography Open Database and relaxing it with the learned potential PET-OMat"}, "values": {"unscreened_plasma_energy_of_free_electrons_eV": 2.41, "least_unscreened_plasma_energy_over_polarisations_eV": 1.21, "polarisation_of_plasmon_and_onset": "along c", "lowest_plasmon_eV": 12.45, "interband_onset_eV": null, "reflectance_percent": {"450 nm": 48, "550 nm": 41, "633 nm": 36, "650 nm": 36}, "permittivity_at_633_nm": {"ε1": 10, "ε2": 9.7}, "dip_in_reflectance": {"wavelength_nm": 740, "reflectance_percent": 31}, "interband_ε2": {"0.5 eV": 21, "0.75 eV": 21, "1 eV": 14, "1.25 eV": 11, "1.5 eV": 9.9, "2 eV": 9.8, "3 eV": 15, "5 eV": 6.6}, "colour_CIELAB": {"L*": 70, "a*": -3, "b*": -7, "C*": 8}, "sunlight_absorbed_by_an_opaque_piece_percent": 57, "daylight_through_a_10_nm_film_percent": 33, "width_of_hyperbolic_range_eV": 0.0, "absorption_of_a_small_sphere_in_water_um2_per_um3": {"400 to 700 nm": 12, "700 to 1350 nm": 7.9}, "mean_interband_ε2_from_800_to_2500_nm": 15}, "ground_state": {"method": "r²SCAN", "program": "dft", "energy_above_hull_meV_per_atom": 46, "magnetic_order": "none"}, "notes_on_the_results": {"notes": ["The free electrons' plasma energy is 2.41 eV (1.2 across c and 3.8 along c). The plasmon is given for light polarised along c, where the crystal conducts best. That polarisation's ε₁ first rises through zero at 1.01 eV, but with an ε₂ of 5.5 that is too damped to count as a plasmon. The lowest zero that is sharp, or has little loss, is the plasmon at 12.45 eV.", "Up to 8 eV, the mean ε₂ of the transitions between bands has a local peak of 18 at 2.6 eV. For light polarised along c, the ε₂ of the transitions between bands is already over 1 at 0.3 eV, the lowest energy that is looked at, so no onset is given. A clear window, in which it stays under 1 just above the plasmon, is looked for only where the plasmon lies under 5 eV.", "At 633 nm, by axis, ε is 11 + 12i across c and 8.7 + 5.3i along c. Depending on the polarisation, it reflects 40% across c and 29% along c, a contrast of 11 points.", "Between 0.5 and 5 eV, a small sphere of it in water absorbs with its most prominent peak at 1.57 eV, where its cross-section for each volume is 11 μm² per μm³ and ε is −1.1 + 7.8i for the polarisation that absorbs most. By 5 eV that cross-section has risen further, to 82. The sphere's plasmon needs ε₁ near −3.5 and a small ε₂.", "From 3.09 eV to 4.10 eV, ε₁ is negative for one polarisation and positive for another, and that is the widest of several such stretches. But to count as hyperbolic it has to be larger in size than ε₂ in both, and no such range is 0.05 eV wide. Within that stretch it comes nearest at 3.56 eV, where ε is 3.4 + 11i across c and −4.5 + 14i along c."]}, "run_times": {"this_property": ["r²SCAN single point with independent-particle optics (12 atoms, 250 k-points, 190 bands, k·p interpolation between the k-points): 2.6 min on 4 vCPUs (AMD EPYC)."]}}